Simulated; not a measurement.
{"formula": "LiCl", "space_group": "Fm-3m", "property": "the optical frequencies, with the atoms that move in each", "method": {"name": "lattice dynamics at Γ, starting from the crystal as relaxed in HSE06+D3", "program": "our DFT code", "run_in": "HSE06+D3", "as_run": ["Our DFT code calculated the vibrations at Γ by perturbation theory in HSE06+D3, for the relaxed crystal."], "in_general": "The harmonic frequencies at the zone centre of the primitive cell are calculated in the ground state's own method and magnetic order, for a metal or an insulator. They leave out the longitudinal shift, anharmonicity and the rest of the zone, so they can't show that a crystal is stable. Against 15 or more crystals' measurements, r²SCAN's and HSE06's highest frequency was typically 2 or 3% off, more if soft. Our DFT code gives the force constants, or VASP the forces on displaced atoms, from which our own scripts take them. The scripts impose the crystal's symmetry and the acoustic sum rule, and find the modes."}, "notes": ["Our DFT code calculated the vibrations at Γ by perturbation theory in HSE06+D3, for the relaxed crystal."], "values": {"lowest_optical_vibration_at_Γ_in_cm⁻¹": 224, "highest_vibration_at_Γ_without_the_longitudinal_shift_in_cm⁻¹": 224}, "structure": {"cell": {"a": 4.996}, "sites": [["Li", "4a", 0, 0, 0], ["Cl", "4b", 0.5, 0.5, 0.5]], "relaxed_in": "HSE06+D3", "starting_structure": "a measured one from the Crystallography Open Database"}, "notes_on_the_results": {"notes": ["Optical vibrations at Γ in cm⁻¹: 224 (×3). Its kinetic energy is 84% Li and 16% Cl. In a polar crystal these are the transverse frequencies.", "Each element's frequency in cm⁻¹, if one of its atoms moved in every primitive cell, all in step, with the other atoms held, as a root mean square over sites and directions: Li 205 and Cl 91. That leaves out the forces between an atom and its own copies, the nearest 3.5 Å away, so an atom that moved alone could be far faster. The root mean square of all the frequencies at Γ, with the three acoustic ones as zero, is 158 cm⁻¹."]}, "run_times": {"this_calculation": ["Our DFT code, HSE06+D3 DFPT Γ-point phonons with their ground state (2 atoms, 7×7×7 k-mesh): 12 s on 16 vCPUs (Intel Xeon)."]}}